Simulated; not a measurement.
{"material": "amorphous Tb₀.₆Sc₀.₄O₁.₅ on 4H-SiC", "family": "amorphous insulators on GaN and silicon carbide", "design": {"channel": "4H-SiC", "host": "Tb", "guest": "Sc", "share": 0.4, "nitrogen": 0}, "what": "one periodic stack of partly crystallised Tb₀.₆Sc₀.₄O₁.₅ and 4H-SiC(0001), with two interfaces", "formula": "Sc15Tb23C120H24O69Si120", "method": "Quenched from the melt with the learned potential PET-MAD, and partly relaxed in r²SCAN (our DFT code) with the channel's inner planes held. The barriers use this stack's line-up, HSE06 edges for the channel, and dielectric-dependent PBE0 edges for the vibrating glass. The channel is two mirrored halves, whose backs are capped with hydrogen and face each other across a gap.", "check_against_measurements": {"summary": "Barriers for holes were compared with 18 photoemission values from three groups, mostly of simple oxides on GaN. A change of insulator within one group's values was 0.63 eV off, against 1.03 eV for predicting no change, but among the metal oxides alone it was hardly better than predicting no change. Barriers for electrons failed the same check (1.6 eV off, no better than no change), and oxynitrides, the interface's own dipole and the other properties are unchecked.", "properties": {"barrier for holes": {"bar": "missed, with an error in a change of 0.63 eV, where 0.5 was allowed and predicting no change gives 1.03", "least_change_taken_as_resolved": "0.65 eV"}}, "failed": {"barrier for electrons": "an error in a change of 1.63 eV, against a bar of 0.50 and 1.60 for predicting no change"}}, "known_limit": "Against 12 measured cases on GaN and SiC, ten of this method's conduction edges were within about 0.8 eV, as often high as low. MgO's was about 3 eV too low, and that of an oxide of Al and Ti 1.5 eV too high. So a change in the barrier for electrons between insulators was no better than predicting none. Where our DFT code holds a lanthanide's 4f shell in the core, it uses pslibrary's PAW files with an added f projector. That projector was set by agreement with VASP, so a repeat in VASP isn't wholly independent.", "caveats": ["The learned potential treated Tb as Y. DFT has Tb with its 4f shell in the core, so the edges leave out any 4f levels.", "By our own rule, a cell is partly crystallised if its cations' strongest Bragg peak is over half a perfect crystal's. Glassy ones have 0.15 to 0.4 of it, and some lie between.", "The hybrid's gaps of these glasses can miss those of real films by about 2 eV either way. Silica's is 9.9 eV against a measured 8.9 (Afanas'ev and Stesmans, 2000), and MgO's barriers on GaN are 2.3 eV for holes and 0.1 for electrons, against a measured 1.2 and 2.8 (Supardan and colleagues, 2019)."], "quench_ps": 13.8, "partly_crystallised": true, "strongest_bragg_peak_of_the_cations": 0.741, "barriers_ev": {"electrons": 0.148, "holes": 2.394}, "r2scan_gap_at_one_k_point_ev": 2.156, "largest_force_left_ev_angstrom": 0.87, "structure_from_learned_potential": {"lattice_angstrom": [[9.228, 5.328, 0.0], [-9.228, 5.328, 0.0], [0.0, 0.0, 44.34]], "sites_fractional": [["Si", 0.0022, 0.4982, 0.6191], ["Si", 0.1686, 0.8343, 0.6193], ["Si", 0.998, 0.9971, 0.6183], ["Si", 0.166, 0.3312, 0.6181], ["Si", 0.3319, 0.6624, 0.6162], ["Si", 0.3348, 0.1705, 0.6204], ["Si", 0.5012, 0.5052, 0.618], ["Si", 0.666, 0.8364, 0.6178], ["Si", 0.5012, 0.0051, 0.618], ["Si", 0.666, 0.3361, 0.6189], ["Si", 0.8374, 0.6687, 0.6192], ["Si", 0.8309, 0.1685, 0.6173], ["C", 0.1663, 0.6672, 0.6041], ["C", 0.3335, 0.0028, 0.6051], ["C", 0.1669, 0.165, 0.6048], ["C", 0.3322, 0.4973, 0.6029], ["C", 0.4988, 0.8354, 0.6041], ["C", 0.4998, 0.3357, 0.6046], ["C", 0.6704, 0.6706, 0.6044], ["C", 0.8328, 0.0016, 0.6038], ["C", 0.6657, 0.1697, 0.6035], ["C", 0.8349, 0.5008, 0.6051], ["C", 0.0023, 0.833, 0.6042], ["C", 0.0002, 0.3329, 0.6038], ["Si", 0.1661, 0.6668, 0.5615], ["Si", 0.333, 0.0007, 0.5619], ["Si", 0.1671, 0.1663, 0.5618], ["Si", 0.3329, 0.499, 0.5609], ["Si", 0.4999, 0.834, 0.5613], ["Si", 0.4996, 0.3334, 0.5618], ["Si", 0.6677, 0.6674, 0.5616], ["Si", 0.8333, 0.0002, 0.5613], ["Si", 0.6663, 0.1673, 0.5612], ["Si", 0.8335, 0.5001, 0.5619], ["Si", 0.0004, 0.8331, 0.5616], ["Si", 0.0001, 0.3334, 0.5614], ["C", 0.1667, 0.5, 0.5472], ["C", 0.3333, 0.8333, 0.5472], ["C", 0.1667, 1.0, 0.5472], ["C", 0.3333, 0.3333, 0.5472], ["C", 0.5, 0.6667, 0.5472], ["C", 0.5, 0.1667, 0.5472], ["C", 0.6667, 0.5, 0.5472], ["C", 0.8333, 0.8333, 0.5472], ["C", 0.6667, 1.0, 0.5472], ["C", 0.8333, 0.3333, 0.5472], ["C", 0.0, 0.6667, 0.5472], ["C", 0.0, 0.1667, 0.5472], ["Si", 0.1667, 0.5, 0.5045], ["Si", 0.3333, 0.8333, 0.5045], ["Si", 0.1667, 1.0, 0.5045], ["Si", 0.3333, 0.3333, 0.5045], ["Si", 0.5, 0.6667, 0.5045], ["Si", 0.5, 0.1667, 0.5045], ["Si", 0.6667, 0.5, 0.5045], ["Si", 0.8333, 0.8333, 0.5045], ["Si", 0.6667, 1.0, 0.5045], ["Si", 0.8333, 0.3333, 0.5045], ["Si", 0.0, 0.6667, 0.5045], ["Si", 0.0, 0.1667, 0.5045], ["C", 0.1667, 0.6667, 0.4903], ["C", 0.3333, 0.0, 0.4903], ["C", 0.1667, 0.1667, 0.4903], ["C", 0.3333, 0.5, 0.4903], ["C", 0.5, 0.8333, 0.4903], ["C", 0.5, 0.3333, 0.4903], ["C", 0.6667, 0.6667, 0.4903], ["C", 0.8333, 0.0, 0.4903], ["C", 0.6667, 0.1667, 0.4903], ["C", 0.8333, 0.5, 0.4903], ["C", 0.0, 0.8333, 0.4903], ["C", 0.0, 0.3333, 0.4903], ["Si", 0.1667, 0.6667, 0.4477], ["Si", 0.3333, 0.0, 0.4477], ["Si", 0.1667, 0.1667, 0.4477], ["Si", 0.3333, 0.5, 0.4477], ["Si", 0.5, 0.8333, 0.4477], ["Si", 0.5, 0.3333, 0.4477], ["Si", 0.6667, 0.6667, 0.4477], ["Si", 0.8333, 0.0, 0.4477], ["Si", 0.6667, 0.1667, 0.4477], ["Si", 0.8333, 0.5, 0.4477], ["Si", 0.0, 0.8333, 0.4477], ["Si", 0.0, 0.3333, 0.4477], ["C", 1.0, 0.5, 0.4336], ["C", 0.1667, 0.8333, 0.4336], ["C", 0.0, 0.0, 0.4336], ["C", 0.1667, 0.3333, 0.4336], ["C", 0.3333, 0.6667, 0.4336], ["C", 0.3333, 0.1667, 0.4336], ["C", 0.5, 0.5, 0.4336], ["C", 0.6667, 0.8333, 0.4336], ["C", 0.5, 1.0, 0.4336], ["C", 0.6667, 0.3333, 0.4336], ["C", 0.8333, 0.6667, 0.4336], ["C", 0.8333, 0.1667, 0.4336], ["Si", 1.0, 0.5, 0.3909], ["Si", 0.1667, 0.8333, 0.3909], ["Si", 0.0, 0.0, 0.3909], ["Si", 0.1667, 0.3333, 0.3909], ["Si", 0.3333, 0.6667, 0.3909], ["Si", 0.3333, 0.1667, 0.3909], ["Si", 0.5, 0.5, 0.3909], ["Si", 0.6667, 0.8333, 0.3909], ["Si", 0.5, 1.0, 0.3909], ["Si", 0.6667, 0.3333, 0.3909], ["Si", 0.8333, 0.6667, 0.3909], ["Si", 0.8333, 0.1667, 0.3909], ["C", 0.1667, 0.6667, 0.3767], ["C", 0.3333, 0.0, 0.3767], ["C", 0.1667, 0.1667, 0.3767], ["C", 0.3333, 0.5, 0.3767], ["C", 0.5, 0.8333, 0.3767], ["C", 0.5, 0.3333, 0.3767], ["C", 0.6667, 0.6667, 0.3767], ["C", 0.8333, 0.0, 0.3767], ["C", 0.6667, 0.1667, 0.3767], ["C", 0.8333, 0.5, 0.3767], ["C", 0.0, 0.8333, 0.3767], ["C", 0.0, 0.3333, 0.3767], ["H", 0.1667, 0.6667, 0.3526], ["H", 0.3333, 0.0, 0.3526], ["H", 0.1667, 0.1667, 0.3526], ["H", 0.3333, 0.5, 0.3526], ["H", 0.5, 0.8333, 0.3526], ["H", 0.5, 0.3333, 0.3526], ["H", 0.6667, 0.6667, 0.3526], ["H", 0.8333, 0.0, 0.3526], ["H", 0.6667, 0.1667, 0.3526], ["H", 0.8333, 0.5, 0.3526], ["H", 0.0, 0.8333, 0.3526], ["H", 0.0, 0.3333, 0.3526], ["Si", 0.0004, 0.4966, 0.9991], ["Si", 0.1678, 0.8329, 0.0009], ["Si", 0.0021, 0.9985, 0.0], ["Si", 0.1691, 0.3325, 0.0003], ["Si", 0.332, 0.6662, 0.0006], ["Si", 0.337, 0.1686, 0.0007], ["Si", 0.5028, 0.505, 0.0014], ["Si", 0.6637, 0.834, 0.9994], ["Si", 0.5067, 0.0078, 0.0007], ["Si", 0.6663, 0.3358, 0.9979], ["Si", 0.8362, 0.6677, 0.9996], ["Si", 0.8383, 0.1666, 0.9994], ["C", 0.1651, 0.6643, 0.014], ["C", 0.3357, 0.0011, 0.0143], ["C", 0.1681, 0.166, 0.0142], ["C", 0.3333, 0.5009, 0.0145], ["C", 0.4988, 0.8346, 0.0141], ["C", 0.5024, 0.3358, 0.0142], ["C", 0.6706, 0.6709, 0.0142], ["C", 0.8339, 0.9986, 0.0135], ["C", 0.6732, 0.1728, 0.0137], ["C", 0.8344, 0.4996, 0.0129], ["C", 0.0015, 0.8333, 0.0146], ["C", 0.0026, 0.3331, 0.0141], ["Si", 0.166, 0.6659, 0.0568], ["Si", 0.3337, 0.0002, 0.0569], ["Si", 0.1668, 0.1665, 0.0568], ["Si", 0.333, 0.5001, 0.057], ["Si", 0.4998, 0.8335, 0.0567], ["Si", 0.5008, 0.3337, 0.0567], ["Si", 0.6678, 0.6678, 0.0567], ["Si", 0.8333, 0.9996, 0.0565], ["Si", 0.6682, 0.1683, 0.0564], ["Si", 0.8333, 0.4995, 0.0562], ["Si", 1.0, 0.8333, 0.0569], ["Si", 0.0002, 0.3334, 0.0567], ["C", 0.1667, 0.5, 0.0709], ["C", 0.3333, 0.8333, 0.0709], ["C", 0.1667, 1.0, 0.0709], ["C", 0.3333, 0.3333, 0.0709], ["C", 0.5, 0.6667, 0.0709], ["C", 0.5, 0.1667, 0.0709], ["C", 0.6667, 0.5, 0.0709], ["C", 0.8333, 0.8333, 0.0709], ["C", 0.6667, 1.0, 0.0709], ["C", 0.8333, 0.3333, 0.0709], ["C", 0.0, 0.6667, 0.0709], ["C", 0.0, 0.1667, 0.0709], ["Si", 0.1667, 0.5, 0.1136], ["Si", 0.3333, 0.8333, 0.1136], ["Si", 0.1667, 1.0, 0.1136], ["Si", 0.3333, 0.3333, 0.1136], ["Si", 0.5, 0.6667, 0.1136], ["Si", 0.5, 0.1667, 0.1136], ["Si", 0.6667, 0.5, 0.1136], ["Si", 0.8333, 0.8333, 0.1136], ["Si", 0.6667, 1.0, 0.1136], ["Si", 0.8333, 0.3333, 0.1136], ["Si", 0.0, 0.6667, 0.1136], ["Si", 0.0, 0.1667, 0.1136], ["C", 0.1667, 0.6667, 0.1278], ["C", 0.3333, 0.0, 0.1278], ["C", 0.1667, 0.1667, 0.1278], ["C", 0.3333, 0.5, 0.1278], ["C", 0.5, 0.8333, 0.1278], ["C", 0.5, 0.3333, 0.1278], ["C", 0.6667, 0.6667, 0.1278], ["C", 0.8333, 0.0, 0.1278], ["C", 0.6667, 0.1667, 0.1278], ["C", 0.8333, 0.5, 0.1278], ["C", 0.0, 0.8333, 0.1278], ["C", 0.0, 0.3333, 0.1278], ["Si", 0.1667, 0.6667, 0.1704], ["Si", 0.3333, 0.0, 0.1704], ["Si", 0.1667, 0.1667, 0.1704], ["Si", 0.3333, 0.5, 0.1704], ["Si", 0.5, 0.8333, 0.1704], ["Si", 0.5, 0.3333, 0.1704], ["Si", 0.6667, 0.6667, 0.1704], ["Si", 0.8333, 0.0, 0.1704], ["Si", 0.6667, 0.1667, 0.1704], ["Si", 0.8333, 0.5, 0.1704], ["Si", 0.0, 0.8333, 0.1704], ["Si", 0.0, 0.3333, 0.1704], ["C", 1.0, 0.5, 0.1844], ["C", 0.1667, 0.8333, 0.1844], ["C", 0.0, 0.0, 0.1844], ["C", 0.1667, 0.3333, 0.1844], ["C", 0.3333, 0.6667, 0.1844], ["C", 0.3333, 0.1667, 0.1844], ["C", 0.5, 0.5, 0.1844], ["C", 0.6667, 0.8333, 0.1844], ["C", 0.5, 1.0, 0.1844], ["C", 0.6667, 0.3333, 0.1844], ["C", 0.8333, 0.6667, 0.1844], ["C", 0.8333, 0.1667, 0.1844], ["Si", 1.0, 0.5, 0.2271], ["Si", 0.1667, 0.8333, 0.2271], ["Si", 0.0, 0.0, 0.2271], ["Si", 0.1667, 0.3333, 0.2271], ["Si", 0.3333, 0.6667, 0.2271], ["Si", 0.3333, 0.1667, 0.2271], ["Si", 0.5, 0.5, 0.2271], ["Si", 0.6667, 0.8333, 0.2271], ["Si", 0.5, 1.0, 0.2271], ["Si", 0.6667, 0.3333, 0.2271], ["Si", 0.8333, 0.6667, 0.2271], ["Si", 0.8333, 0.1667, 0.2271], ["C", 0.1667, 0.6667, 0.2414], ["C", 0.3333, 0.0, 0.2414], ["C", 0.1667, 0.1667, 0.2414], ["C", 0.3333, 0.5, 0.2414], ["C", 0.5, 0.8333, 0.2414], ["C", 0.5, 0.3333, 0.2414], ["C", 0.6667, 0.6667, 0.2414], ["C", 0.8333, 0.0, 0.2414], ["C", 0.6667, 0.1667, 0.2414], ["C", 0.8333, 0.5, 0.2414], ["C", 0.0, 0.8333, 0.2414], ["C", 0.0, 0.3333, 0.2414], ["H", 0.1667, 0.6667, 0.2655], ["H", 0.3333, 0.0, 0.2655], ["H", 0.1667, 0.1667, 0.2655], ["H", 0.3333, 0.5, 0.2655], ["H", 0.5, 0.8333, 0.2655], ["H", 0.5, 0.3333, 0.2655], ["H", 0.6667, 0.6667, 0.2655], ["H", 0.8333, 0.0, 0.2655], ["H", 0.6667, 0.1667, 0.2655], ["H", 0.8333, 0.5, 0.2655], ["H", 0.0, 0.8333, 0.2655], ["H", 0.0, 0.3333, 0.2655], ["Sc", 0.3809, 0.9311, 0.8141], ["Tb", 0.2042, 0.7075, 0.7512], ["O", 0.2273, 0.173, 0.9111], ["O", 0.1731, 0.8353, 0.6569], ["O", 0.8447, 0.4748, 0.9012], ["Sc", 0.7573, 0.4905, 0.741], ["O", 0.3439, 0.467, 0.9091], ["O", 0.164, 0.8299, 0.9641], ["O", 0.5134, 0.8227, 0.8977], ["Tb", 0.2786, 0.0041, 0.6939], ["O", 0.6813, 0.7994, 0.8484], ["O", 0.6353, 0.3074, 0.7158], ["O", 0.8958, 0.9325, 0.7108], ["Tb", 0.9934, 0.4075, 0.8697], ["Tb", 0.9507, 0.322, 0.7479], ["O", 0.85, 0.6762, 0.6566], ["O", 0.7161, 0.2206, 0.7676], ["O", 0.7645, 0.2187, 0.876], ["O", 0.7981, 0.1532, 0.7138], ["O", 0.956, 0.5251, 0.7331], ["O", 0.1613, 0.6205, 0.9008], ["O", 0.2599, 0.9196, 0.8515], ["O", 0.5035, 0.5177, 0.6544], ["Tb", 0.6433, 0.9849, 0.7457], ["O", 0.8156, 0.6694, 0.7673], ["O", 0.855, 0.1687, 0.9624], ["O", 0.0025, 0.4893, 0.9614], ["O", 0.0119, 0.498, 0.6559], ["Tb", 0.9598, 0.9068, 0.7545], ["Sc", 0.3121, 0.8046, 0.8792], ["Tb", 0.7089, 0.2377, 0.8168], ["Tb", 0.786, 0.795, 0.9312], ["O", 0.5253, 0.0238, 0.9642], ["Sc", 0.4643, 0.852, 0.9406], ["O", 0.3325, 0.6472, 0.6526], ["Tb", 0.0383, 0.1547, 0.811], ["O", 0.342, 0.1766, 0.658], ["O", 0.1599, 0.3247, 0.655], ["Sc", 0.6703, 0.184, 0.6836], ["O", 0.848, 0.0016, 0.9094], ["Sc", 0.2508, 0.2997, 0.8743], ["O", 0.7138, 0.448, 0.8251], ["Sc", 0.5016, 0.1933, 0.7522], ["O", 0.5949, 0.798, 0.7162], ["O", 0.0268, 0.8575, 0.9111], ["Sc", 0.7318, 0.523, 0.8705], ["O", 0.102, 0.3248, 0.7132], ["Sc", 0.219, 1.0, 0.9346], ["O", 0.9522, 0.3146, 0.819], ["Tb", 0.5848, 0.6406, 0.75], ["Tb", 0.4819, 0.6212, 0.872], ["O", 0.8195, 0.1713, 0.6542], ["O", 0.4283, 0.8461, 0.7762], ["O", 0.4842, 0.5905, 0.8], ["O", 0.6465, 0.8327, 0.9623], ["Sc", 0.5858, 0.8109, 0.8109], ["Tb", 0.2524, 0.3179, 0.7489], ["Tb", 0.0084, 0.6593, 0.9301], ["Tb", 0.7901, 0.281, 0.9301], ["O", 0.3964, 0.4842, 0.7159], ["O", 0.242, 0.6701, 0.7045], ["Sc", 0.0176, 0.1506, 0.9335], ["Tb", 0.017, 0.6502, 0.6867], ["O", 0.2654, 0.309, 0.8015], ["O", 0.3867, 0.7432, 0.8397], ["O", 0.4656, 0.4011, 0.8576], ["O", 0.3326, 0.181, 0.7265], ["O", 0.5436, 0.4012, 0.7643], ["O", 0.0207, 0.3225, 0.9119], ["Tb", 0.0602, 0.9225, 0.8624], ["O", 0.66, 0.3378, 0.9604], ["O", 0.3432, 0.1712, 0.9637], ["O", 0.3438, 0.9286, 0.9152], ["O", 0.5065, 0.0154, 0.6558], ["O", 0.1805, 0.4865, 0.7639], ["O", 0.1181, 0.8449, 0.7276], ["Tb", 0.4637, 0.8216, 0.6826], ["O", 0.6592, 0.3327, 0.656], ["Tb", 0.5047, 0.3805, 0.6882], ["O", 0.3257, 0.6655, 0.9629], ["Sc", 0.765, 0.7773, 0.6835], ["O", 0.0673, 0.1303, 0.8583], ["O", 0.5045, 0.5169, 0.9653], ["Tb", 0.9292, 0.6756, 0.8088], ["O", 0.704, 0.595, 0.7111], ["O", 0.9134, 0.6891, 0.8568], ["O", 0.461, 0.1484, 0.7996], ["O", 0.0195, 0.1439, 0.7619], ["Sc", 0.2435, 0.4877, 0.6864], ["Tb", 0.4601, 0.3681, 0.9328], ["O", 0.717, 0.8669, 0.7744], ["Tb", 0.7093, 0.9919, 0.8728], ["O", 0.1366, 0.688, 0.8002], ["Sc", 0.4827, 0.3862, 0.8101], ["O", 0.9835, 0.9852, 0.6547], ["O", 0.6583, 0.84, 0.655], ["O", 0.6499, 0.6006, 0.9018], ["O", 0.6021, 0.0065, 0.8271], ["O", 0.8451, 0.6719, 0.9626], ["O", 0.2142, 0.4513, 0.8558], ["Sc", 0.1987, 0.4911, 0.9334], ["O", 0.4768, 0.011, 0.716], ["Tb", 0.2469, 0.542, 0.8103], ["Tb", 0.9662, 0.1401, 0.6843], ["O", 0.0113, 0.9193, 0.8083], ["O", 0.007, 0.9973, 0.9628], ["O", 0.1689, 0.3292, 0.9631]]}, "structure_after_r2scan": {"lattice_angstrom": [[9.228, 5.328, 0.0], [-9.228, 5.328, 0.0], [0.0, 0.0, 44.34]], "sites_fractional": [["Si", 0.0035, 0.4958, 0.6188], ["Si", 0.1692, 0.8283, 0.6187], ["Si", 0.0069, 0.0002, 0.6191], ["Si", 0.1706, 0.3297, 0.6176], ["Si", 0.3317, 0.6579, 0.6169], ["Si", 0.3344, 0.1651, 0.6185], ["Si", 0.5049, 0.5061, 0.6177], ["Si", 0.6682, 0.8379, 0.6187], ["Si", 0.5017, 0.0032, 0.618], ["Si", 0.6677, 0.3374, 0.6185], ["Si", 0.836, 0.6687, 0.6188], ["Si", 0.833, 0.1697, 0.6176], ["C", 0.1675, 0.6635, 0.6038], ["C", 0.3338, 0.9983, 0.6045], ["C", 0.1692, 0.1642, 0.6036], ["C", 0.3356, 0.4968, 0.6028], ["C", 0.4993, 0.8333, 0.6049], ["C", 0.5006, 0.3349, 0.6045], ["C", 0.6714, 0.6719, 0.6041], ["C", 0.8375, 0.0023, 0.6052], ["C", 0.6667, 0.1691, 0.6037], ["C", 0.8369, 0.5015, 0.605], ["C", 0.0036, 0.8327, 0.6047], ["C", 0.0027, 0.3316, 0.6039], ["Si", 0.1664, 0.666, 0.5614], ["Si", 0.3331, 0.9995, 0.5616], ["Si", 0.167, 0.1661, 0.5613], ["Si", 0.3336, 0.499, 0.5609], ["Si", 0.4996, 0.8333, 0.5616], ["Si", 0.4997, 0.3335, 0.5616], ["Si", 0.6677, 0.6679, 0.5615], ["Si", 0.8345, 0.0004, 0.5618], ["Si", 0.6664, 0.1672, 0.5612], ["Si", 0.8341, 0.5003, 0.5618], ["Si", 0.0007, 0.8332, 0.5617], ["Si", 0.0005, 0.333, 0.5614], ["C", 0.1667, 0.5, 0.5472], ["C", 0.3333, 0.8333, 0.5472], ["C", 0.1667, 1.0, 0.5472], ["C", 0.3333, 0.3333, 0.5472], ["C", 0.5, 0.6667, 0.5472], ["C", 0.5, 0.1667, 0.5472], ["C", 0.6667, 0.5, 0.5472], ["C", 0.8333, 0.8333, 0.5472], ["C", 0.6667, 1.0, 0.5472], ["C", 0.8333, 0.3333, 0.5472], ["C", 0.0, 0.6667, 0.5472], ["C", 0.0, 0.1667, 0.5472], ["Si", 0.1667, 0.5, 0.5045], ["Si", 0.3333, 0.8333, 0.5045], ["Si", 0.1667, 1.0, 0.5045], ["Si", 0.3333, 0.3333, 0.5045], ["Si", 0.5, 0.6667, 0.5045], ["Si", 0.5, 0.1667, 0.5045], ["Si", 0.6667, 0.5, 0.5045], ["Si", 0.8333, 0.8333, 0.5045], ["Si", 0.6667, 1.0, 0.5045], ["Si", 0.8333, 0.3333, 0.5045], ["Si", 0.0, 0.6667, 0.5045], ["Si", 0.0, 0.1667, 0.5045], ["C", 0.1667, 0.6667, 0.4903], ["C", 0.3333, 0.0, 0.4903], ["C", 0.1667, 0.1667, 0.4903], ["C", 0.3333, 0.5, 0.4903], ["C", 0.5, 0.8333, 0.4903], ["C", 0.5, 0.3333, 0.4903], ["C", 0.6667, 0.6667, 0.4903], ["C", 0.8333, 0.0, 0.4903], ["C", 0.6667, 0.1667, 0.4903], ["C", 0.8333, 0.5, 0.4903], ["C", 0.0, 0.8333, 0.4903], ["C", 0.0, 0.3333, 0.4903], ["Si", 0.1667, 0.6667, 0.4477], ["Si", 0.3333, 0.0, 0.4477], ["Si", 0.1667, 0.1667, 0.4477], ["Si", 0.3333, 0.5, 0.4477], ["Si", 0.5, 0.8333, 0.4477], ["Si", 0.5, 0.3333, 0.4477], ["Si", 0.6667, 0.6667, 0.4477], ["Si", 0.8333, 0.0, 0.4477], ["Si", 0.6667, 0.1667, 0.4477], ["Si", 0.8333, 0.5, 0.4477], ["Si", 0.0, 0.8333, 0.4477], ["Si", 0.0, 0.3333, 0.4477], ["C", 1.0, 0.5, 0.4336], ["C", 0.1667, 0.8333, 0.4336], ["C", 0.0, 0.0, 0.4336], ["C", 0.1667, 0.3333, 0.4336], ["C", 0.3333, 0.6667, 0.4336], ["C", 0.3333, 0.1667, 0.4336], ["C", 0.5, 0.5, 0.4336], ["C", 0.6667, 0.8333, 0.4336], ["C", 0.5, 1.0, 0.4336], ["C", 0.6667, 0.3333, 0.4336], ["C", 0.8333, 0.6667, 0.4336], ["C", 0.8333, 0.1667, 0.4336], ["Si", 1.0, 0.5, 0.3909], ["Si", 0.1667, 0.8333, 0.3909], ["Si", 0.0, 0.0, 0.3909], ["Si", 0.1667, 0.3333, 0.3909], ["Si", 0.3333, 0.6667, 0.3909], ["Si", 0.3333, 0.1667, 0.3909], ["Si", 0.5, 0.5, 0.3909], ["Si", 0.6667, 0.8333, 0.3909], ["Si", 0.5, 1.0, 0.3909], ["Si", 0.6667, 0.3333, 0.3909], ["Si", 0.8333, 0.6667, 0.3909], ["Si", 0.8333, 0.1667, 0.3909], ["C", 0.1667, 0.6667, 0.3767], ["C", 0.3333, 0.0, 0.3767], ["C", 0.1667, 0.1667, 0.3767], ["C", 0.3333, 0.5, 0.3767], ["C", 0.5, 0.8333, 0.3767], ["C", 0.5, 0.3333, 0.3767], ["C", 0.6667, 0.6667, 0.3767], ["C", 0.8333, 0.0, 0.3767], ["C", 0.6667, 0.1667, 0.3767], ["C", 0.8333, 0.5, 0.3767], ["C", 0.0, 0.8333, 0.3767], ["C", 0.0, 0.3333, 0.3767], ["H", 0.1667, 0.6667, 0.3526], ["H", 0.3333, 0.0, 0.3526], ["H", 0.1667, 0.1667, 0.3526], ["H", 0.3333, 0.5, 0.3526], ["H", 0.5, 0.8333, 0.3526], ["H", 0.5, 0.3333, 0.3526], ["H", 0.6667, 0.6667, 0.3526], ["H", 0.8333, 0.0, 0.3526], ["H", 0.6667, 0.1667, 0.3526], ["H", 0.8333, 0.5, 0.3526], ["H", 0.0, 0.8333, 0.3526], ["H", 0.0, 0.3333, 0.3526], ["Si", 0.9988, 0.4968, 0.0001], ["Si", 0.1621, 0.8295, 0.0002], ["Si", 0.999, 0.9967, 0.0001], ["Si", 0.167, 0.3314, 1.0], ["Si", 0.3285, 0.6645, 0.0002], ["Si", 0.3325, 0.1651, 0.9994], ["Si", 0.5007, 0.5037, 0.0003], ["Si", 0.6596, 0.8325, 0.9998], ["Si", 0.506, 0.008, 0.9999], ["Si", 0.6653, 0.3349, 0.9989], ["Si", 0.8306, 0.6673, 0.0006], ["Si", 0.8358, 0.1668, 0.0006], ["C", 0.1638, 0.6645, 0.0142], ["C", 0.3332, 0.9989, 0.0131], ["C", 0.1659, 0.1649, 0.0139], ["C", 0.3319, 0.5, 0.0139], ["C", 0.4954, 0.8343, 0.0138], ["C", 0.4985, 0.3336, 0.0135], ["C", 0.6657, 0.6691, 0.0145], ["C", 0.8312, 0.9975, 0.0136], ["C", 0.6703, 0.1709, 0.0143], ["C", 0.8328, 0.5003, 0.0134], ["C", 0.9984, 0.8322, 0.0147], ["C", 0.0015, 0.3328, 0.0144], ["Si", 0.166, 0.6662, 0.0568], ["Si", 0.3333, 0.9997, 0.0563], ["Si", 0.1666, 0.1664, 0.0566], ["Si", 0.3328, 0.4999, 0.0567], ["Si", 0.4988, 0.8334, 0.0566], ["Si", 0.4997, 0.3332, 0.0563], ["Si", 0.6666, 0.6673, 0.0568], ["Si", 0.8328, 0.9991, 0.0565], ["Si", 0.6674, 0.1676, 0.0567], ["Si", 0.8331, 0.4998, 0.0564], ["Si", 0.9996, 0.8331, 0.0569], ["Si", 0.0004, 0.3333, 0.0568], ["C", 0.1667, 0.5, 0.0709], ["C", 0.3333, 0.8333, 0.0709], ["C", 0.1667, 1.0, 0.0709], ["C", 0.3333, 0.3333, 0.0709], ["C", 0.5, 0.6667, 0.0709], ["C", 0.5, 0.1667, 0.0709], ["C", 0.6667, 0.5, 0.0709], ["C", 0.8333, 0.8333, 0.0709], ["C", 0.6667, 1.0, 0.0709], ["C", 0.8333, 0.3333, 0.0709], ["C", 0.0, 0.6667, 0.0709], ["C", 0.0, 0.1667, 0.0709], ["Si", 0.1667, 0.5, 0.1136], ["Si", 0.3333, 0.8333, 0.1136], ["Si", 0.1667, 1.0, 0.1136], ["Si", 0.3333, 0.3333, 0.1136], ["Si", 0.5, 0.6667, 0.1136], ["Si", 0.5, 0.1667, 0.1136], ["Si", 0.6667, 0.5, 0.1136], ["Si", 0.8333, 0.8333, 0.1136], ["Si", 0.6667, 1.0, 0.1136], ["Si", 0.8333, 0.3333, 0.1136], ["Si", 0.0, 0.6667, 0.1136], ["Si", 0.0, 0.1667, 0.1136], ["C", 0.1667, 0.6667, 0.1278], ["C", 0.3333, 0.0, 0.1278], ["C", 0.1667, 0.1667, 0.1278], ["C", 0.3333, 0.5, 0.1278], ["C", 0.5, 0.8333, 0.1278], ["C", 0.5, 0.3333, 0.1278], ["C", 0.6667, 0.6667, 0.1278], ["C", 0.8333, 0.0, 0.1278], ["C", 0.6667, 0.1667, 0.1278], ["C", 0.8333, 0.5, 0.1278], ["C", 0.0, 0.8333, 0.1278], ["C", 0.0, 0.3333, 0.1278], ["Si", 0.1667, 0.6667, 0.1704], ["Si", 0.3333, 0.0, 0.1704], ["Si", 0.1667, 0.1667, 0.1704], ["Si", 0.3333, 0.5, 0.1704], ["Si", 0.5, 0.8333, 0.1704], ["Si", 0.5, 0.3333, 0.1704], ["Si", 0.6667, 0.6667, 0.1704], ["Si", 0.8333, 0.0, 0.1704], ["Si", 0.6667, 0.1667, 0.1704], ["Si", 0.8333, 0.5, 0.1704], ["Si", 0.0, 0.8333, 0.1704], ["Si", 0.0, 0.3333, 0.1704], ["C", 1.0, 0.5, 0.1844], ["C", 0.1667, 0.8333, 0.1844], ["C", 0.0, 0.0, 0.1844], ["C", 0.1667, 0.3333, 0.1844], ["C", 0.3333, 0.6667, 0.1844], ["C", 0.3333, 0.1667, 0.1844], ["C", 0.5, 0.5, 0.1844], ["C", 0.6667, 0.8333, 0.1844], ["C", 0.5, 1.0, 0.1844], ["C", 0.6667, 0.3333, 0.1844], ["C", 0.8333, 0.6667, 0.1844], ["C", 0.8333, 0.1667, 0.1844], ["Si", 1.0, 0.5, 0.2271], ["Si", 0.1667, 0.8333, 0.2271], ["Si", 0.0, 0.0, 0.2271], ["Si", 0.1667, 0.3333, 0.2271], ["Si", 0.3333, 0.6667, 0.2271], ["Si", 0.3333, 0.1667, 0.2271], ["Si", 0.5, 0.5, 0.2271], ["Si", 0.6667, 0.8333, 0.2271], ["Si", 0.5, 1.0, 0.2271], ["Si", 0.6667, 0.3333, 0.2271], ["Si", 0.8333, 0.6667, 0.2271], ["Si", 0.8333, 0.1667, 0.2271], ["C", 0.1667, 0.6667, 0.2414], ["C", 0.3333, 0.0, 0.2414], ["C", 0.1667, 0.1667, 0.2414], ["C", 0.3333, 0.5, 0.2414], ["C", 0.5, 0.8333, 0.2414], ["C", 0.5, 0.3333, 0.2414], ["C", 0.6667, 0.6667, 0.2414], ["C", 0.8333, 0.0, 0.2414], ["C", 0.6667, 0.1667, 0.2414], ["C", 0.8333, 0.5, 0.2414], ["C", 0.0, 0.8333, 0.2414], ["C", 0.0, 0.3333, 0.2414], ["H", 0.1667, 0.6667, 0.2655], ["H", 0.3333, 0.0, 0.2655], ["H", 0.1667, 0.1667, 0.2655], ["H", 0.3333, 0.5, 0.2655], ["H", 0.5, 0.8333, 0.2655], ["H", 0.5, 0.3333, 0.2655], ["H", 0.6667, 0.6667, 0.2655], ["H", 0.8333, 0.0, 0.2655], ["H", 0.6667, 0.1667, 0.2655], ["H", 0.8333, 0.5, 0.2655], ["H", 0.0, 0.8333, 0.2655], ["H", 0.0, 0.3333, 0.2655], ["Sc", 0.307, 0.8623, 0.8132], ["Tb", 0.1982, 0.7136, 0.7478], ["O", 0.1792, 0.1555, 0.9118], ["O", 0.1718, 0.8176, 0.6563], ["O", 0.7973, 0.4372, 0.905], ["Sc", 0.6886, 0.4229, 0.7409], ["O", 0.2998, 0.4567, 0.9065], ["O", 0.1454, 0.8184, 0.9634], ["O", 0.4936, 0.8086, 0.8972], ["Tb", 0.1838, 0.9814, 0.6883], ["O", 0.6623, 0.7694, 0.8499], ["O", 0.5552, 0.2496, 0.712], ["O", 0.8398, 0.8665, 0.709], ["Tb", 0.9519, 0.4101, 0.871], ["Tb", 0.9039, 0.2939, 0.7484], ["O", 0.8366, 0.6747, 0.6564], ["O", 0.6656, 0.2283, 0.7642], ["O", 0.7316, 0.2036, 0.8699], ["O", 0.7349, 0.1064, 0.7143], ["O", 0.8786, 0.4612, 0.7252], ["O", 0.1283, 0.6094, 0.9013], ["O", 0.2167, 0.8878, 0.852], ["O", 0.5221, 0.5276, 0.6544], ["Tb", 0.5908, 0.9442, 0.7484], ["O", 0.7589, 0.6083, 0.7664], ["O", 0.85, 0.1708, 0.9637], ["O", 0.0044, 0.4913, 0.9627], ["O", 0.0116, 0.4875, 0.6557], ["Tb", 0.9039, 0.8587, 0.7554], ["Sc", 0.2869, 0.7933, 0.8812], ["Tb", 0.6549, 0.2034, 0.8143], ["Tb", 0.7446, 0.7663, 0.9302], ["O", 0.5318, 0.0264, 0.9627], ["Sc", 0.452, 0.8458, 0.9401], ["O", 0.3243, 0.6334, 0.6534], ["Tb", 0.9816, 0.1504, 0.8107], ["O", 0.3326, 0.1575, 0.6557], ["O", 0.1779, 0.3229, 0.6542], ["Sc", 0.657, 0.1856, 0.6807], ["O", 0.8097, 0.9895, 0.9131], ["Sc", 0.1809, 0.2731, 0.8748], ["O", 0.6428, 0.405, 0.8267], ["Sc", 0.4292, 0.138, 0.7495], ["O", 0.5354, 0.7643, 0.7168], ["O", 0.9852, 0.8302, 0.9095], ["Sc", 0.6911, 0.4785, 0.8716], ["O", 0.0422, 0.2779, 0.7109], ["Sc", 0.184, 0.9833, 0.9343], ["O", 0.9008, 0.3055, 0.8064], ["Tb", 0.5306, 0.5974, 0.7493], ["Tb", 0.4482, 0.5971, 0.8698], ["O", 0.8173, 0.1737, 0.6544], ["O", 0.3942, 0.7754, 0.7804], ["O", 0.4487, 0.5578, 0.8049], ["O", 0.6351, 0.8277, 0.963], ["Sc", 0.5665, 0.7842, 0.811], ["Tb", 0.1997, 0.2832, 0.7473], ["Tb", 0.9656, 0.6332, 0.9317], ["Tb", 0.7355, 0.2299, 0.9311], ["O", 0.3401, 0.4525, 0.714], ["O", 0.1921, 0.6414, 0.7029], ["Sc", 0.9896, 0.1373, 0.9349], ["Tb", 0.9736, 0.6194, 0.6876], ["O", 0.2094, 0.2856, 0.7997], ["O", 0.3591, 0.7288, 0.8411], ["O", 0.386, 0.3578, 0.8575], ["O", 0.2656, 0.1414, 0.7244], ["O", 0.4643, 0.3509, 0.7642], ["O", 0.993, 0.3066, 0.9102], ["Tb", 0.0052, 0.8741, 0.8586], ["O", 0.6637, 0.3336, 0.9621], ["O", 0.3282, 0.159, 0.9621], ["O", 0.328, 0.9247, 0.9158], ["O", 0.5063, 0.0138, 0.6559], ["O", 0.1414, 0.4678, 0.7602], ["O", 0.0626, 0.8022, 0.7257], ["Tb", 0.4128, 0.8111, 0.6835], ["O", 0.6624, 0.3414, 0.6554], ["Tb", 0.4441, 0.3502, 0.6866], ["O", 0.3174, 0.6612, 0.9623], ["Sc", 0.69, 0.7062, 0.682], ["O", 0.9978, 0.0828, 0.8567], ["O", 0.505, 0.5161, 0.9639], ["Tb", 0.8835, 0.6172, 0.8065], ["O", 0.6362, 0.5406, 0.7119], ["O", 0.8894, 0.6169, 0.8564], ["O", 0.4069, 0.0636, 0.7944], ["O", 0.9625, 0.1002, 0.7622], ["Sc", 0.1811, 0.458, 0.6851], ["Tb", 0.4075, 0.3566, 0.9316], ["O", 0.6771, 0.8184, 0.7722], ["Tb", 0.7042, 0.9789, 0.8706], ["O", 0.1163, 0.6816, 0.7977], ["Sc", 0.427, 0.362, 0.8109], ["O", 0.0214, 0.0015, 0.6564], ["O", 0.6654, 0.8487, 0.6561], ["O", 0.6074, 0.5639, 0.8999], ["O", 0.6327, 0.9916, 0.8213], ["O", 0.8264, 0.6706, 0.9635], ["O", 0.1402, 0.4096, 0.8503], ["Sc", 0.1645, 0.483, 0.9343], ["O", 0.389, 0.9376, 0.7271], ["Tb", 0.216, 0.525, 0.8064], ["Tb", 0.8973, 0.0747, 0.6865], ["O", 0.9553, 0.8466, 0.808], ["O", 0.0031, 0.9932, 0.9628], ["O", 0.1684, 0.3282, 0.9623]]}, "definitions": "The barrier for holes is the channel's valence edge less the insulator's, and that for electrons is the insulator's conduction edge less the channel's. By our own rule, the glass's valence edge passes over one filled level for every 20 anions, which in oxides usually puts it 0.2 to 0.7 eV under the highest, and with nitrogen can put it further. Its conduction edge passes over up to as many empty levels that are spread over fewer than ten atoms.", "run_times": ["r²SCAN and HSE06 on the channel's crystal in our DFT code (8 atoms): 8 s on 16 vCPUs (Intel Xeon).", "melt, quench and vibrations of the glass with PET-MAD, 6 runs (100 atoms): 1,841 to 5,750 s each on 4 vCPUs (AMD EPYC).", "r²SCAN relaxation of the glass in our DFT code, 6 runs (100 atoms): 122 to 673 s each on 16 vCPUs (AMD EPYC, Intel Xeon).", "levels of the glass in our DFT code, once with HSE06 and twice with dielectric-dependent PBE0, 6 runs (100 atoms): 209 to 408 s each on 16 vCPUs (AMD EPYC, Intel Xeon).", "melt and quench of the insulator on the channel with PET-MAD, 10 runs (275 atoms): 703 to 1,773 s each on 16 vCPUs (AMD EPYC, Intel Xeon).", "r²SCAN relaxation of the stack in our DFT code, 10 runs (371 atoms): 225 to 680 s each on 16 vCPUs (AMD EPYC, Intel Xeon)."]}